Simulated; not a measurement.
{"step": "SiHCl3* → SiCl3* + H*", "face": "W(110)", "about": "Part of a network of reactions for the thermal atomic layer deposition of W on itself. The slab was cut from the crystal at rev-vdW-DF2's lattice (a = 3.172 Å), and is 6.7 Å thick, with its lowest 50% of atoms held. In rev-vdW-DF2's tests of this slab with Cl, CO and an adatom, a finer k-mesh than the energies' moved an energy of adsorption by up to 0.04 eV (2.1%), a wider cell (where the site was the same) by 0.010 eV (0.5%), and more held layers by 0.02 eV (0.8%), where the percentages are of those energies' mean size.", "method": "Plane-wave PAW DFT in our DFT code. rev-vdW-DF2 made the structures and vibrations, from starts that learned potentials proposed, and r²SCAN+rVV10, optB88-vdW and RPBE are single points on those structures. optB88-vdW is close kin to rev-vdW-DF2, so their agreement shows little, and RPBE has no dispersion, so it binds large fragments too weakly. A star marks what is adsorbed. Each fragment is alone in its cell on a clean face, where a film that grows is crowded and rough. Energies are electronic, with no zero-point energy unless they say so. The slab is W64, with its lowest 32 atoms held, in a cell of 1.14 nm² by 25 Å, with a dipole correction. Its k-mesh is 3×3 for structures and 3×3 for energies, which are extrapolated from a Gaussian smearing of 0.2 eV. Each energy had a search for lower electronic states. rev-vdW-DF2's also tested for a magnet, and the other methods have spin only where it found one. Wavenumbers are with the slab held still, so by the reduced mass the stretch of a bond to one of its atoms is too low, by up to about half where that atom is much the lighter. Reactants and products are each at their lowest found, and apart, from runs that aren't among those timed here. For a metal complex that any cycle doses, a whole silane, H2, O2, O3 and N2O, that is only among the forms in which it lands from the gas. Free molecules and solids were relaxed in rev-vdW-DF2 too, in cells and meshes of their own, and each method has one cutoff for them and the slab. Atoms count as bonded within 1.22 times the sum of their covalent radii plus 0.1 Å, and hollows of different stacking aren't told apart.", "search": "The learned potential PET-MAD began 18 scans and 40 guesses with the bonds half made, and refined the lowest, which it also tried at 24 other places. Another learned potential climbed from 32 copies of the lowest tops. DFT tried 2 of the lowest paths, and a lower one may exist. Moves between sites and conformers are taken to be faster than the step. One calculator jumped between all these structures, which is the likely cause of any warning on its trajectory's energy.", "known_errors": ["Against 15 barriers of small molecules on Ru, Rh, Ir and NiAl, derived from measurements (three are those of functionals that match molecular beams, one of them RPBE), the mean absolute error was 0.41 eV (46% of the mean size) in rev-vdW-DF2, 0.50 (55%) in r²SCAN+rVV10, 0.35 (39%) in optB88-vdW and 0.16 (18%) in RPBE. On average rev-vdW-DF2 put the 7 from the gas 0.56 eV (77%) too low, the 5 splittings on the surface 0.29 eV (31%) too low and the 3 recombinations 0.28 eV (22%) too high. In rev-vdW-DF2, 29 differences between them of over 0.2 eV (0.87 on average) were 58% off, and 86% had the right sign. So rev-vdW-DF2 missed our pass mark (0.2 eV and 25%, with differences under 50% off and 85% right in sign). RPBE met it. Trends between faces are barely tested. No measured case had a halogen, a precursor or a large ligand, or was on Mo or a silicide.", "A random 162 steps were searched again on PET-MAD alone, about three times as hard and from another seed. In rev-vdW-DF2 its top was over 0.1 eV lower (about 14% of a typical barrier) in 24, and that much higher in 11. Only 10 of the lower ones were converged saddles that lead to the products, and those were at most 0.5 eV lower.", "As a test of the program alone, VASP made r²SCAN+rVV10 single points on the same structures for 1099 steps of smaller fragments without spin. Its barriers differed from our DFT code's by a mean 0.004 eV (0.6% of their mean size), and by at most 0.03."], "outcome": "The top is a saddle that was converged on DFT's forces, with a negative curvature along its mode. DFT relaxations from its two sides gave the structures before and after it. Those could stop at 0.05 eV/Å, so either may be a shelf and no true minimum. The saddle's mode hardly changes the reacting Si–H distance, so it's mainly another motion, such as a turn, a slide or an approach to the slab.", "top_above_the_reactants_eV": {"rev-vdW-DF2": 0.13, "r²SCAN+rVV10": 0.18, "optB88-vdW": 0.11, "RPBE": -0.17, "range": "0.35 eV, 237% of their mean size (0.07 eV without RPBE)"}, "top_above_the_free_molecule_eV": {"rev-vdW-DF2": -0.42, "r²SCAN+rVV10": -0.54, "optB88-vdW": -0.47, "RPBE": 0.43, "range": "0.97 eV, 209% of their mean size (0.12 eV without RPBE)", "signs": "differ, but only by RPBE's"}, "reaction_energy_eV": {"rev-vdW-DF2": -2.19, "r²SCAN+rVV10": -2.35, "optB88-vdW": -2.08, "RPBE": -2.24, "range": "0.27 eV, 12% of their mean size (0.27 eV without RPBE)", "signs": "agree"}, "rates": {"about": "By transition-state theory, at kT/h over the highest in free energy of the top and the two sides, with no tunnelling, diffusion or count of equivalent paths. Where two fragments meet, a constant is per site, and is to be multiplied by both coverages. The adsorbate's atoms vibrate harmonically on a rigid slab, with imaginary modes and those under 50 cm⁻¹ raised to that, which understates the entropy of what is loosely bound.", "°C": [200, 300, 400], "forward": {"rev-vdW-DF2_zero_point_change_to_the_top_eV": 0.0, "rev-vdW-DF2_prefactor_over_the_top_at_300_°C_per_s": "1.7e+12", "log10_rate_constant_per_s": {"rev-vdW-DF2": [10.8, 11.0, 11.2], "r²SCAN+rVV10": [10.2, 10.6, 10.8], "optB88-vdW": [11.0, 11.2, 11.4], "RPBE": [13.0, 13.1, 13.1], "range": [2.8, 2.5, 2.3], "range_without_RPBE": [0.8, 0.6, 0.6]}}, "backward": {"rev-vdW-DF2_zero_point_change_to_the_top_eV": 0.06, "rev-vdW-DF2_prefactor_over_the_top_at_300_°C_per_s": "9.0e+12", "log10_rate_constant_per_s": {"rev-vdW-DF2": [-12.4, -8.0, -4.9], "r²SCAN+rVV10": [-14.6, -9.8, -6.4], "optB88-vdW": [-10.9, -6.8, -3.8], "RPBE": [-10.7, -6.3, -3.3], "range": [3.9, 3.5, 3.1], "range_without_RPBE": [3.7, 3.0, 2.6]}}, "from_the_gas": {"about": "Of an ideal gas that is trapped at every collision, and then either leaves or takes this step, on 15 sites a nm².", "collisions_per_site_and_s_at_10_Pa": [6900.0, 6300.0, 5800.0], "log10_chance_per_collision": {"rev-vdW-DF2": [-0.3, -0.7, -1.0], "r²SCAN+rVV10": [0.0, -0.1, -0.4], "optB88-vdW": [-0.1, -0.4, -0.7], "RPBE": [-10.1, -8.7, -7.7], "range": [10.1, 8.6, 7.3], "range_without_RPBE": [0.3, 0.6, 0.6]}}}, "in_rev-vdW-DF2": {"apart": {"SiHCl3*": "Cl to 1 W (×3)", "SiCl3*": "Cl to 1 W (×2); Si to 3 W", "H*": "H to 3 W"}, "along_the_path": {"before": {"eV_against_the_top_on_the_structures_mesh": -0.13, "parting_Si2–H3_Å": 1.48, "bonded": "Cl to 1 W (×2)"}, "top": {"eV_against_the_top_on_the_structures_mesh": 0.0, "parting_Si2–H3_Å": 1.48, "bonded": "Cl to 1 W (×2)"}, "after": {"eV_against_the_top_on_the_structures_mesh": -2.28, "parting_Si2–H3_Å": 2.83, "bonded": "Si to 3 W; H to 3 W; Cl to 1 W (×2)"}}, "at_the_top": {"bonds_to_the_slab_Å": {"Cl4–W(s)": [2.8], "Cl5–W(s)": [2.8]}, "own_bonds_Å": {"Cl1–Si2": 2.04, "Si2–H3": 1.48, "Si2–Cl4": 2.08, "Si2–Cl5": 2.08}, "bader_charge_e": -0.08, "bader_charges_e": {"Cl1": -0.72, "Si2": 2.75, "H3": -0.6, "Cl4": -0.75, "Cl5": -0.75}, "work_function_eV": {"clean": 5.02, "with_it": 4.18}, "d_band_centre_of_the_bonded_atoms_when_clean_eV": 0.0, "largest_move_of_a_slab_atom_Å": 0.04, "wavenumbers_cm-1": "29i 28 33 42 59 92 164 169 221 419 499 562 718 749 2224", "structure_Å": "Cl1 0.00 0.00 5.23; Si2 -1.33 0.94 4.01; H3 -2.35 1.67 4.80; Cl4 -2.29 -0.48 2.84; Cl5 -0.30 2.32 2.84; W(s) -2.22 -0.37 0.04; W(s) -0.39 2.22 0.04"}}, "notes": ["SiHCl3* is taken as it lands from the gas, with no full bond from its Si to the slab. A form with one may be much lower, and may be the one in which it lands on another face.", "In RPBE the reactant lies above the free molecule at this structure, so that method's rates here mean little.", "In RPBE the top lies below the reactants or the products, so the barrier is only the rise to the higher of those."], "doubts": ["Some of these results are doubtful; see the notes after them."], "notes_on_the_results": {"doubts": ["On PET-MAD the molecule broke as it landed in 46 of 112 tries, so it probably also has a faster way to split than this one."]}, "run_times": ["a search for a fragment's poses with the learned potential PET-MAD (69 atoms): 321 s on 16 vCPUs (AMD EPYC).", "a search for a step's saddles with the learned potential PET-MAD (69 atoms): 1,390 s on 16 vCPUs (Intel Xeon).", "rev-vdW-DF2 search for a saddle and its ends in our DFT code, with the learned potential PET-MAD choosing the steps, 2 runs (69 atoms): 1,034 to 1,611 s each on 16 vCPUs (AMD EPYC, Intel Xeon).", "rev-vdW-DF2 relaxation of a slab in our DFT code (64 atoms): 78 s on 16 vCPUs (Intel Xeon).", "rev-vdW-DF2 single point on a slab in our DFT code, with a search for lower electronic states, 3 runs (64 to 69 atoms): 122 to 356 s each on 16 vCPUs (AMD EPYC, Intel Xeon).", "r²SCAN+rVV10 single point on a slab in our DFT code, with a search for lower electronic states, 2 runs (64 to 69 atoms): 151 to 168 s each on 16 vCPUs (AMD EPYC).", "optB88-vdW single point on a slab in our DFT code, with a search for lower electronic states, 2 runs (64 to 69 atoms): 45 to 65 s each on 16 vCPUs (AMD EPYC, Intel Xeon).", "RPBE single point on a slab in our DFT code, with a search for lower electronic states, 2 runs (64 to 69 atoms): 29 to 100 s each on 16 vCPUs (AMD EPYC, Intel Xeon).", "searches for saddles and their ends with a learned potential, and not DFT (69 atoms): 19 s on one shared H100.", "rev-vdW-DF2 force constants of an adsorbate by finite differences in our DFT code (69 atoms): 1,063 s on 16 vCPUs (AMD EPYC)."]}